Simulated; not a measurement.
{"formula": "Ba3CaRu2O9", "space_group": "P-3m1", "property": "phonon spectrum", "method": {"name": "harmonic phonons by finite displacements in r²SCAN", "program": "The DFT code for the forces and phonopy 4.13 for the interpolation, with our own scripts for the force constants and sums", "known_error": "In our tests of r²SCAN on magnetic insulators, mostly with a U, the highest optical frequency at Γ, without any longitudinal shift, was typically 1% from the measured one and at worst 35% (17 crystals), and the entropy, which lacks the spins' part, up to 22% too low (4)."}, "notes": ["The force constants are from frozen waves at 4 distinct wavevectors, on a superlattice that is at least 11 Å across.", "The LO–TO splitting is from Born charges and ε∞ found by perturbation theory with PBEsol+U, on the crystal as relaxed in PBEsol+U, with a U of 3.5 eV on Ru, so the longitudinal modes and the highest frequency are less sure than the rest.", "The sums over the modes are given whether or not the crystal survives to each temperature, and leave out anharmonicity, thermal expansion and the spins' part.", "An instability between the calculated wavevectors could be missed, as could a weak one to a uniform strain.", "The Debye temperature is that of a Debye spectrum with the same mean frequency, and can lie far from the usual one, which rests on the sound waves.", "The dispersion's lines are in the reciprocal axes of the conventional cell, and run from Γ up to the wave that doubles the primitive cell. A point with * is interpolated, which is least sure for the lowest branches, and can make a real mode imaginary. At ζ = 0 the longitudinal modes have their shift for that direction.", "The remaining notes are on the crystal's structure and ground state.", "r²SCAN can choose the wrong magnetic order, or give one to a crystal that really has none."], "caution": "The crystal's structure or ground state is in some doubt; see the notes after the results.", "values": {"has_imaginary_modes": false, "highest_frequency_cm-1": 778, "optical_frequencies_at_gamma_cm-1": [92, 98, 98, 101, 103, 103, 124, 125, 126, 126, 138, 138, 158, 158, 181, 237, 272, 272, 277, 285, 285, 286, 286, 300, 342, 342, 359, 359, 364, 371, 371, 389, 410, 488, 488, 557, 610, 610, 619, 619, 725, 778], "frequencies_at_zone_boundary_cm-1": {"A": [68, 68, 72, 72, 86, 97, 97, 98, 107, 110, 110, 113, 141, 141, 156, 157, 157, 187, 201, 258, 258, 297, 300, 300, 302, 302, 323, 342, 342, 349, 349, 370, 374, 374, 414, 420, 489, 489, 607, 607, 623, 623, 649, 756, 778], "M": [78, 81, 85, 87, 87, 98, 99, 101, 108, 121, 146, 148, 156, 156, 184, 186, 188, 217, 224, 237, 245, 272, 275, 291, 298, 320, 328, 330, 341, 347, 368, 375, 386, 412, 423, 424, 485, 515, 537, 610, 622, 630, 721, 733, 745], "L": [82, 82, 86, 90, 92, 94, 94, 105, 123, 129, 132, 141, 156, 165, 178, 198, 204, 208, 209, 235, 250, 268, 278, 280, 308, 329, 332, 334, 335, 349, 354, 367, 367, 409, 419, 434, 485, 506, 542, 613, 619, 642, 702, 728, 753]}, "dispersion_cm-1": {"(ζ, 0, 0)": {"ζ = 0": [0, 0, 0, 92, 98, 98, 101, 103, 103, 124, 125, 126, 137, 138, 148, 158, 158, 181, 237, 272, 277, 285, 285, 286, 286, 292, 300, 342, 359, 359, 364, 371, 371, 389, 408, 410, 488, 537, 557, 610, 610, 619, 704, 725, 778], "ζ = 1/4*": [54, 54, 85, 89, 91, 97, 100, 103, 106, 125, 132, 133, 153, 154, 158, 163, 177, 206, 218, 252, 258, 275, 283, 292, 295, 304, 317, 337, 345, 359, 369, 372, 378, 402, 415, 417, 487, 526, 546, 610, 620, 621, 715, 724, 764], "ζ = 1/2": [78, 81, 85, 87, 87, 98, 99, 101, 108, 121, 146, 148, 156, 156, 184, 186, 188, 217, 224, 237, 245, 272, 275, 291, 298, 320, 328, 330, 341, 347, 368, 375, 386, 412, 423, 424, 485, 515, 537, 610, 622, 630, 721, 733, 745]}, "(ζ, ζ, 0)": {"ζ = 0": [0, 0, 0, 92, 98, 98, 101, 103, 103, 124, 125, 126, 137, 138, 148, 158, 158, 181, 237, 272, 277, 285, 285, 286, 286, 292, 300, 342, 359, 359, 364, 371, 371, 389, 408, 410, 488, 537, 557, 610, 610, 619, 704, 725, 778], "ζ = 1/3*": [80, 80, 85, 85, 86, 101, 101, 106, 106, 135, 142, 142, 164, 164, 181, 188, 197, 197, 242, 247, 247, 270, 270, 276, 311, 317, 317, 343, 350, 350, 358, 380, 380, 416, 423, 423, 483, 526, 526, 612, 612, 634, 727, 727, 747], "ζ = 1/2": [78, 81, 85, 87, 87, 98, 99, 101, 108, 121, 146, 148, 156, 156, 184, 186, 188, 217, 224, 237, 245, 272, 275, 291, 298, 320, 328, 330, 341, 347, 368, 375, 386, 412, 423, 424, 485, 515, 537, 610, 622, 630, 721, 733, 745]}, "(0, 0, ζ)": {"ζ = 0": [0, 0, 0, 92, 98, 98, 103, 103, 105, 124, 126, 126, 138, 138, 145, 158, 158, 181, 237, 272, 272, 285, 285, 286, 286, 300, 308, 342, 342, 359, 359, 371, 371, 388, 405, 410, 488, 488, 610, 610, 619, 619, 645, 752, 778], "ζ = 1/4*": [40, 40, 62, 88, 88, 98, 108, 108, 109, 110, 115, 115, 132, 132, 145, 162, 162, 192, 217, 263, 263, 291, 291, 297, 297, 299, 316, 343, 343, 353, 353, 373, 373, 378, 408, 418, 489, 489, 608, 608, 622, 622, 647, 754, 778], "ζ = 1/2": [68, 68, 72, 72, 86, 97, 97, 98, 107, 110, 110, 113, 141, 141, 156, 157, 157, 187, 201, 258, 258, 297, 300, 300, 302, 302, 323, 342, 342, 349, 349, 370, 374, 374, 414, 420, 489, 489, 607, 607, 623, 623, 649, 756, 778]}}, "density_of_states": {"bin_width_cm-1": 40, "percent_of_modes": [0, 4, 17, 10, 7, 5, 7, 8, 10, 6, 6, 0, 4, 2, 0, 7, 0, 2, 4, 1]}, "mean_frequency_cm-1": 305, "mean_frequency_by_element_cm-1": {"Ba": 100, "Ca": 270, "Ru": 261, "O": 388}, "debye_temperature_of_the_mean_frequency_K": 586, "widest_gap_cm-1": 49, "branch_groups": [{"branches": 36, "range_cm-1": [0, 434], "kinetic_energy_percent": {"O": 52, "Ba": 25, "Ru": 15}}, {"branches": 9, "range_cm-1": [483, 778], "kinetic_energy_percent": {"O": 94}}], "zero_point_energy_meV_per_atom": 56.8, "vibrational_free_energy_meV_per_atom": {"50 K": 57, "100 K": 54, "200 K": 43, "298 K": 22, "600 K": -77, "1000 K": -266}, "vibrational_entropy_J_per_K_mol_atoms": {"50 K": 1.9, "100 K": 6.6, "200 K": 15.9, "298 K": 23.4, "600 K": 38.9, "1000 K": 51.1}, "isochoric_heat_capacity_J_per_K_mol_atoms": {"50 K": 4.2, "100 K": 9.9, "200 K": 16.9, "298 K": 20.3, "600 K": 23.5, "1000 K": 24.4}, "isochoric_specific_heat_at_298_K_J_per_g_K": 0.381, "mean_on_site_force_constant_N_per_m": {"Ba": 92, "Ca": 185, "Ru": 538, "O": 174}, "rms_displacement_along_one_axis_at_298_K_Å": {"Ba": 0.081, "Ca": 0.065, "Ru": 0.054, "O": 0.089}, "rms_displacement_along_one_axis_at_0_K_Å": {"Ba": 0.036, "Ca": 0.042, "Ru": 0.03, "O": 0.06}, "rms_displacement_by_axis_at_298_K_Å": {"Ba": {"c": 0.083, "perpendicular to c": 0.08}, "Ca": {"c": 0.064, "perpendicular to c": 0.065}, "Ru": {"c": 0.054, "perpendicular to c": 0.054}, "O": {"c": 0.09, "perpendicular to c": 0.089}}}, "measured": ["Measured on Ba3CaRu2O9 (P63/mmc): Debye temperature 360 K (polycrystal, calorimetric, heat capacity)."], "structure": {"cell": {"a": 5.814, "c": 7.162}, "sites": [["Ba", "1a", 0, 0, 0], ["Ba", "2d", "1/3", "2/3", 0.3287], ["Ca", "1b", 0, 0, 0.5], ["Ru", "2d", "1/3", "2/3", 0.838], ["O", "3e", 0.5, 0, 0], ["O", "6i", 0.1794, 0.8206, 0.687]], "relaxed_in": "r²SCAN", "starting_structure": "a calculated one from the Materials Project"}, "ground_state": {"method": "r²SCAN", "program": "dft", "energy_above_hull_meV_per_atom": 0, "magnetic_order": "antiferromagnetic"}, "notes_on_the_results": {"notes": ["The optical frequencies at Γ are without the shift of the longitudinal modes, which takes none above the highest.", "The zone's boundary is listed only where a wave doubles the cell. The softest mode there has 68% of its kinetic energy on Ba, 18% on Ru and 14% on O, and moves the atoms mostly perpendicular to c. Ba moves furthest.", "The forces are those of its calculated antiferromagnetic order at 0 K.", "The remaining notes are on the crystal's structure and ground state.", "Without a U, the gap in r²SCAN of a compound with moments on an open d shell can be several times too narrow.", "The ground state leaves out spin–orbit coupling, which is strong on Ru, and can change or remove the moments, and with them the order and any gap."]}, "run_times": {"this_property": ["r²SCAN single point (15 atoms, 144 k-points, spin-polarised): 35 s on 4 vCPUs (AMD EPYC).", "r²SCAN single point, 52 runs (spin-polarised): from 20 s (15 atoms, 144 k-points) to 70 s (30 atoms, 72 k-points) on 16 vCPUs (AMD EPYC), summing to 41 min.", "PBEsol+U single point, 2 runs (15 atoms, spin-polarised): 15 s (4×4×4 k-mesh) and 30 s (243 k-points) on 4 vCPUs (AMD EPYC).", "PBEsol+U relaxation (15 atoms, 4×4×4 k-mesh, spin-polarised, 6 steps): 27 s on 4 vCPUs (AMD EPYC).", "PBEsol+U single point with band energies (15 atoms, 243 k-points, bands at 40 k-points, spin-polarised): 14 s on 16 vCPUs (AMD EPYC).", "PBEsol+U single point with band energies (15 atoms, 243 k-points, bands at 13 k-points, spin-polarised): 33 s on 4 vCPUs (AMD EPYC).", "PBEsol+U DFPT permittivity and Born charges with their ground state (15 atoms, 144 k-points, 144-point k-mesh for the field's response in a reduced basis, spin-polarised): 2.7 min on 16 vCPUs (AMD EPYC).", "phonopy, phonon spectrum and thermal properties from given force constants (15 atoms): 10 s on 4 vCPUs (Intel Xeon).", "phonopy, phonon density of states from given force constants (15 atoms): 5 s on 4 vCPUs (Intel Xeon).", "phonopy, phonon dispersion from given force constants (15 atoms): 2 s on 4 vCPUs (Intel Xeon).", "Together these used 12 vCPU-hours."]}}